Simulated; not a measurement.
{"title": "First ligand exchange, on α-cristobalite SiO₂(101) with 4.9 NH₂ per nm²: ZrCl₄ binds at N–H and loses Cl as HCl", "sort": "first ligand exchange", "process": "Steps of this sort occur in a precursor's half-cycle of atomic layer deposition. These molecules and this surface are one of many combinations that were calculated for comparison, and need not be a working process.", "equation": "N–H* + ZrCl₄ → N–ZrCl₃* + HCl", "notation": "A star marks what is bound to the surface.", "surface": "α-cristobalite SiO₂(101) with 4.9 NH₂ per nm²", "molecules": ["ZrCl₄, zirconium tetrachloride", "HCl, hydrogen chloride"], "series": [{"series": "on several surfaces: ZrCl₄ binds at X–H and loses Cl as HCl", "what_changes": "the surface", "here": "α-cristobalite SiO₂(101) with 4.9 NH₂ per nm²"}, {"series": "on α-cristobalite SiO₂(101) with 4.9 NH₂ per nm²: MCl₄ binds at N–H and loses Cl as HCl", "what_changes": "the central atom M", "here": "Zr"}, {"series": "on α-cristobalite SiO₂(101) with 4.9 NH₂ per nm²: ZrL₄ binds at N–H and loses L as HL", "what_changes": "the ligand L", "here": "Cl"}], "method": {"slab": "The slab was cut from the bulk crystal, with two sheets of tetrahedra. Its lowest layers are held at the bulk's places, and their cut bonds are capped with H. Its top was annealed with the learned potential PET-MAD-S 1.6, and r²SCAN+rVV10 then chose among several forms. The cell has r²SCAN+rVV10's own lattice constants. Its top sheet keeps the crystal's tilts. In r²SCAN+rVV10 another pattern of tilts is lower, by 9 meV for each NH₂. For this record DFT relaxed all but the 40 held atoms of the slab's 120 (Si₃₂N₈H₂₄O₅₆), in a periodic cell of 12.86 by 12.86 Å at 99° (1.63 nm²) that is 25 Å high. Any DFT that went into making the slab beforehand, as for its lattice constants, was done in our DFT code, another plane-wave PAW code.", "dft": "Plane-wave PAW DFT in VASP 6.6.1, with a cutoff of 500 eV, the Γ point alone, Gaussian smearing of 0.01 eV and a dipole correction. Each gas is one molecule in a box, at the same cutoff. The PAW datasets are VASP's Cl_h, H_GW, N_GW_new, O_GW_new, Si and Zr_sv_GW, whose projectors are applied in real space on slabs. Structures were converged on r²SCAN+rVV10's own forces, to 0.03 eV/Å unless a doubt says otherwise, by our optimiser, in which a learned potential only chooses the next point. Each energy is then a single point from a fresh start, with its total moment held at a whole number. Where a closed shell on a slab had orbitals that polarise easily, or a narrow gap, a start with opposed moments was tried too, and a triplet if that won, if the gap was narrow or, in r²SCAN+rVV10, if one atom had filled and empty levels close together. A molecule with a small gap was tried at other total moments. Other methods began from r²SCAN+rVV10's moments, and on a slab kept an open shell's total. The lowest state is given, and that search can miss a lower one. The values in HSE06-D3(BJ), rev-vdW-DF2 and RPBE are such single points on r²SCAN+rVV10's structures, and not those methods' own minima or saddles. RPBE has no dispersion term, so can put a state that dispersion binds, as it does a large adsorbed molecule, far too high. Short launches in RPBE start each run, seed its spins, and print the charges of r²SCAN+rVV10's orbitals, which they then hold still. Their energies and forces, of which VASP can warn, aren't used.", "search": "Paths were searched with the potential PET-MAD (PET-MAD-S 1.6, learned from r²SCAN without spin), with D3(BJ) added. From 20 choices of reacting atoms it relaxed 204 poses with the bonds half made, tried to climb from 32 of them to saddles, and drove the bonds from 20 other starts, and found 39 paths, repeats included. The choices were of these sorts: at an NH₂ bonded to one Si, with that group's own hydrogen; at an NH₂ bonded to one Si, with the proton brought to an NH₂ bonded to one Si; at an NH₂ bonded to one Si, with that group's own hydrogen, from a start that also touches an NH₂ bonded to one Si. A second learned potential made 173 further searches for saddles and relaxed 200 poses of the adsorbed gas. 6 of the lowest paths were then tried in DFT. The record gives one that runs downhill from the gas if there is one, and otherwise the lowest, preferring those without side reactions. Each saddle has a negative curvature in DFT, and was followed down on both sides. A lower path, or another reaction altogether, may exist. Any barrier between the gas and the path's start wasn't searched for in DFT.", "clusters": "A value “on a cluster” is the slab's in HSE06-D3(BJ), plus the named method's less HSE06-D3(BJ)'s on H17Cl4N3OSi4Zr, which is cut from each structure around the reacting atoms, with H on its 11 cut bonds. A gas is its own cluster. Those runs are PySCF's, all-electron and scalar-relativistic (X2C), with density fitting and no counterpoise correction. The functionals are in x2c-TZVPPall with added diffuse functions, and the VV10 and rVV10 terms are evaluated on densities that were converged without them. Whatever the cluster leaves out, such as most of a molecule's binding by dispersion, stays the hybrid's. As a test of the cut, the change from r²SCAN+rVV10 to HSE06-D3(BJ) in the barrier differs by 0.02 eV between cluster and slab, or 2% of that value. In six other cases, ωB97M-V's values on a cluster lay a mean 0.07 eV (6%) from its values on the whole slab in our DFT code, mostly binding more, and 0.19 eV (25%) for one adsorption.", "zero_point_terms": "They are harmonic, from the vibrations of 9 atoms at and around the reacting bonds, with all the others held. Each is for r²SCAN+rVV10's own states, and needn't suit a method whose value is between others. DFT's are from central differences of 0.03 Å, which soften the turning of an X–H, so that a free H₂'s or HF's reads up to about 200i cm⁻¹. "}, "known_errors": ["This sort of step missed our check against measurements. Against 4 measured apparent activation energies, of silanes with silica's OH and of water with Al–CH₃, with zero-point terms added, r²SCAN+rVV10 was off by 0.27 eV on average (31% of their mean size), and too low in 2. On the same structures the error was 0.26 eV (30%) in HSE06-D3(BJ), 0.28 eV (33%) in rev-vdW-DF2, 0.48 eV (56%) in RPBE. Of 5 differences over 0.3 eV between those cases, r²SCAN+rVV10 had the right sign in 3, and was off by 0.45 eV (55%) on average. One reference was measured in supercritical CO₂, and one is our slope through two measured rates. No barrier of a metal precursor, or on a nitride, was checked. As a rough test of energies, one molecule's ligand exchanges in r²SCAN+rVV10 released this share of a whole cycle's measured heat, which includes the film's condensation: 72% for Al₂O₃. These checks, and any counts of repeated searches, are from calculations in our DFT code, another code. On our DFT code's structures for 81 cases, VASP's barriers and energies differed from that code's by a mean 0.016 eV in r²SCAN+rVV10 (1.4% of their mean size), by 0.009 eV or less in HSE06-D3(BJ) and RPBE (under 1%), and by 0.031 eV in rev-vdW-DF2 (3%). In the 38 quickest of 64 cases that were repeated whole, r²SCAN+rVV10's values differed by a median 0.013 eV (1%). But three of those searches ended with another path or site, and had values up to fourfold, or 1.5 eV, apart.", "In 97 random steps of this kind, searched with one potential, a second search with twice the tries found a path more than 0.1 eV lower, or one with no barrier, in 16, where barriers averaged 0.9 eV. Three slower ones hadn't ended, and neither search can find a mechanism that wasn't among its routes.", "In our DFT code, a finer k-mesh moved barriers and reaction energies by under 0.01 eV on average (under 1%), and by 0.17 eV at most.", "Energies are electronic ones, extrapolated to no smearing, with no zero-point, thermal or entropy terms and no spin–orbit coupling. They hold for this slab and coverage, and the slab's size wasn't varied for this case."], "reacting_bonds": {"site_and_mechanism": "at an NH₂ bonded to one Si, with that group's own hydrogen", "bonds_to_form": ["Zr121–N99"], "bonds_to_break": ["N99–H107", "Zr121–Cl123"], "pairs_that_the_search_drew_together": ["H107–Cl123"]}, "outcome": "One saddle was found on the path. The path's largest rise is from the adsorbed complex to the products apart.", "values": [{"quantity": "barrier", "definition": "The energy of the saddle less that of the adsorbed complex. The path itself starts 0.09 eV above the latter, and no barrier between those two was calculated.", "eV": {"r²SCAN+rVV10": 1.12, "HSE06-D3(BJ)": 1.15, "rev-vdW-DF2": 1.09, "RPBE": 1.11, "ωB97M-V on a cluster": 1.27}, "agreement": "The slab's 3 methods with dispersion span 0.06 eV, or 5% of r²SCAN+rVV10's value.", "zero_point_term_to_add_eV": {"r²SCAN+rVV10": -0.15}}, {"quantity": "saddle's energy from the gas", "definition": "The energy of the saddle less that of the reactants apart. It's negative where the saddle lies below the gas's level.", "eV": {"r²SCAN+rVV10": -0.59, "HSE06-D3(BJ)": -0.64, "rev-vdW-DF2": -0.4, "RPBE": 1.07, "ωB97M-V on a cluster": -0.6}, "agreement": "The slab's 3 methods with dispersion agree on the sign, and span 0.24 eV, or 41% of r²SCAN+rVV10's value. RPBE, without dispersion, has the opposite sign to r²SCAN+rVV10.", "zero_point_term_to_add_eV": {"r²SCAN+rVV10": -0.13}}, {"quantity": "reverse barrier", "definition": "The energy of the saddle less that of the path's end.", "eV": {"r²SCAN+rVV10": 0.04, "HSE06-D3(BJ)": 0.08, "rev-vdW-DF2": 0.05, "RPBE": 0.16, "ωB97M-V on a cluster": 0.18}, "agreement": "The slab's 3 methods with dispersion span 0.04 eV.", "zero_point_term_to_add_eV": {"r²SCAN+rVV10": -0.03}}, {"quantity": "largest rise", "definition": "Each method's own largest rise from one state to a later one, between the reactants and the products, among the states that it calculated. In r²SCAN+rVV10 it's from the adsorbed complex to the products apart.", "eV": {"r²SCAN+rVV10": 1.4, "HSE06-D3(BJ)": 1.39, "rev-vdW-DF2": 1.34, "RPBE": 1.11, "ωB97M-V on a cluster": 1.35}, "agreement": "The slab's 3 methods with dispersion span 0.06 eV, or 4% of r²SCAN+rVV10's value.", "zero_point_term_to_add_eV": {"r²SCAN+rVV10": -0.17}}, {"quantity": "adsorption energy", "definition": "The energy of the adsorbed complex less that of the reactants apart. It's negative where the gas binds, before it reacts. Only places near the reacting sites were searched.", "eV": {"r²SCAN+rVV10": -1.71, "HSE06-D3(BJ)": -1.8, "rev-vdW-DF2": -1.49, "RPBE": -0.04, "ωB97M-V on a cluster": -1.87}, "agreement": "The slab's 3 methods with dispersion agree on the sign, and span 0.31 eV, or 18% of r²SCAN+rVV10's value. RPBE, without dispersion, has the same sign as r²SCAN+rVV10.", "zero_point_term_to_add_eV": {"r²SCAN+rVV10": 0.02}}, {"quantity": "reaction energy", "definition": "The energy of the products apart less that of the reactants apart. It's negative where the step releases energy. The surface after was relaxed from this path's end, and may not be in its lowest form.", "eV": {"r²SCAN+rVV10": -0.3, "HSE06-D3(BJ)": -0.41, "rev-vdW-DF2": -0.14, "RPBE": 0.77, "ωB97M-V on a cluster": -0.52}, "agreement": "The slab's 3 methods with dispersion agree on the sign, and span 0.27 eV, or 90% of r²SCAN+rVV10's value. RPBE, without dispersion, has the opposite sign to r²SCAN+rVV10.", "zero_point_term_to_add_eV": {"r²SCAN+rVV10": -0.15}}, {"quantity": "reaction energy before anything leaves", "definition": "The energy of the path's end less that of the reactants apart.", "eV": {"r²SCAN+rVV10": -0.63, "HSE06-D3(BJ)": -0.73, "rev-vdW-DF2": -0.45, "RPBE": 0.92, "ωB97M-V on a cluster": -0.78}, "agreement": "The slab's 3 methods with dispersion agree on the sign, and span 0.28 eV, or 44% of r²SCAN+rVV10's value. RPBE, without dispersion, has the opposite sign to r²SCAN+rVV10.", "zero_point_term_to_add_eV": {"r²SCAN+rVV10": -0.09}}, {"quantity": "desorption energy of what leaves", "definition": "The energy of the products apart less that of the path's end. It includes the surface's relaxation afterwards, and no barrier to it was searched for.", "eV": {"r²SCAN+rVV10": 0.32, "HSE06-D3(BJ)": 0.32, "rev-vdW-DF2": 0.3, "RPBE": -0.15, "ωB97M-V on a cluster": 0.27}, "agreement": "The slab's 3 methods with dispersion agree on the sign, and span 0.02 eV, or 6% of r²SCAN+rVV10's value. RPBE, without dispersion, has the opposite sign to r²SCAN+rVV10.", "zero_point_term_to_add_eV": {"r²SCAN+rVV10": -0.06}}], "rate_constants": {"about": "log₁₀ of rates in s⁻¹ over one saddle at one site, by harmonic transition-state theory. Each takes its method's energies, and r²SCAN+rVV10's quantum vibrations of the atoms that the zero-point terms cover, with those under 50 cm⁻¹ raised to that. The spread is that of the methods with dispersion. It isn't the whole error, since tunnelling, other paths, anharmonic motion and the other atoms' entropy are left out. None is given where a barrier is too low for the theory, or from a molecule that the method binds by under 3kT. They haven't been checked against measurements, and aren't rates of growth or etching.", "tables": [{"of": "From the gas over the saddle. It's for a free site and an ideal gas at 1 Torr, and holds while adsorbed molecules mostly desorb again. None is given where they would mostly fill the site. The products lie above this saddle, so the whole step can be far slower.", "rates": [{"celsius": 400, "log10_per_second": {"r²SCAN+rVV10": null, "HSE06-D3(BJ)": null, "rev-vdW-DF2": 3.6, "RPBE": -7.4, "ωB97M-V on a cluster": null}}]}, {"of": "From the adsorbed complex over the saddle. The molecule can desorb instead, so this doesn't rank gases by how readily they react. The products lie above this saddle, so the whole step can be far slower.", "rates": [{"celsius": 100, "log10_per_second": {"r²SCAN+rVV10": -1.0, "HSE06-D3(BJ)": -1.5, "rev-vdW-DF2": -0.6, "RPBE": null, "ωB97M-V on a cluster": -3.1}, "spread_in_decades": 2.5}, {"celsius": 200, "log10_per_second": {"r²SCAN+rVV10": 1.7, "HSE06-D3(BJ)": 1.4, "rev-vdW-DF2": 2.1, "RPBE": null, "ωB97M-V on a cluster": 0.1}, "spread_in_decades": 2.0}, {"celsius": 300, "log10_per_second": {"r²SCAN+rVV10": 3.5, "HSE06-D3(BJ)": 3.2, "rev-vdW-DF2": 3.8, "RPBE": null, "ωB97M-V on a cluster": 2.2}, "spread_in_decades": 1.6}, {"celsius": 400, "log10_per_second": {"r²SCAN+rVV10": 4.8, "HSE06-D3(BJ)": 4.5, "rev-vdW-DF2": 5.0, "RPBE": null, "ωB97M-V on a cluster": 3.7}, "spread_in_decades": 1.3}]}, {"of": "Backwards from the path's end over the saddle. The molecule can desorb instead, so this doesn't rank gases by how readily they react.", "rates": [{"celsius": 100, "log10_per_second": {"r²SCAN+rVV10": null, "HSE06-D3(BJ)": 11.2, "rev-vdW-DF2": null, "RPBE": null, "ωB97M-V on a cluster": 9.8}}, {"celsius": 200, "log10_per_second": {"r²SCAN+rVV10": null, "HSE06-D3(BJ)": 11.3, "rev-vdW-DF2": null, "RPBE": null, "ωB97M-V on a cluster": 10.2}}, {"celsius": 300, "log10_per_second": {"r²SCAN+rVV10": null, "HSE06-D3(BJ)": 11.4, "rev-vdW-DF2": null, "RPBE": null, "ωB97M-V on a cluster": 10.5}}, {"celsius": 400, "log10_per_second": {"r²SCAN+rVV10": null, "HSE06-D3(BJ)": 11.5, "rev-vdW-DF2": null, "RPBE": null, "ωB97M-V on a cluster": 10.7}}]}]}, "notes": ["A separate search over sites and conformers found no product of this equation alone that lies more than 0.05 eV below this path's.", "HSE06-D3(BJ)'s exact exchange is on VASP's coarser grid (PRECFOCK = Fast). "], "states": {"about": "All of these are r²SCAN+rVV10's, unless a key names another method. An atom's number is its place in the cell, and a bonded neighbour is any atom within about 1.3 times the sum of the covalent radii, which at a saddle can be a mere contact. Energies count from the surface before the step, with any arriving gas far away. An imaginary wavenumber is from DFT's curvature along a direction that the optimiser's model gave, so its size is roughly a lower limit. Stiff vibrations are the harmonic ones above 1300 cm⁻¹, of the atoms around the reacting bonds alone. A slab's gap and edges are those of the whole thin slab at its k-points, surface states and underside included, so they aren't the material's own. Where a molecule has no bound empty level, its LUMO is a state of its box. The dipole is the whole cell's, and is positive where its positive end is on top. Bader's charges are from VASP's smooth valence density, in basins that critic2 found, and in tests lay up to 0.23 e from those of our DFT code (about 6% of Si's, and 10% of H's). ", "in_order": [{"state": "the surface before the step", "is": "a minimum", "lengths_Å": {"N99–H107": 1.01}, "stiff_vibrations_per_cm": [1594, 3431, 3577], "bonded_neighbours_Å": {"N99": "H107 1.01, H103 1.02, Si75 1.71", "H107": "N99 1.01"}, "bader_charges_e": {"N99": -1.69, "H107": 0.45}, "gap_eV": {"r²SCAN+rVV10": 5.43, "HSE06-D3(BJ)": 6.05}, "band_edges_from_the_vacuum_eV": {"r²SCAN+rVV10": {"highest_filled": -5.93, "lowest_empty": -0.5}, "HSE06-D3(BJ)": {"highest_filled": -6.7, "lowest_empty": -0.64}}, "dipole_e_Å": 1.29}, {"state": "the arriving gas", "is": "a molecule of ZrCl₄", "lengths_Å": {"Zr121–Cl123": 2.32}, "bonded_neighbours_Å": {"Zr121": "Cl124 2.32, Cl123 2.32, Cl122 2.32, Cl125 2.32", "Cl123": "Zr121 2.32"}, "bader_charges_e": {"Zr121": 2.34, "Cl123": -0.59}, "homo_lumo_gap_eV": {"r²SCAN+rVV10": 5.3, "HSE06-D3(BJ)": 6.2}}, {"state": "the adsorbed complex", "is": "a minimum off the path, the lowest that was found with the gas whole, which may lie at another site", "energy_eV": -1.71, "lengths_Å": {"Zr121–Cl123": 2.41, "Zr121–N112": 2.37, "Zr121–O88": 2.62}, "stiff_vibrations_per_cm": [1595, 3411, 3568], "bonded_neighbours_Å": {"O88": "Si84 1.64, Si64 1.66, Zr121 2.62", "N112": "H116 1.02, H120 1.02, Si84 1.75, Zr121 2.37", "Zr121": "Cl124 2.34, Cl122 2.39, Cl125 2.41, Cl123 2.41, N112 2.37, O88 2.62", "Cl123": "Zr121 2.41"}, "bader_charges_e": {"O88": -1.62, "N112": -1.7, "Zr121": 2.43, "Cl123": -0.66, "sum over the atoms from the gas": -0.12}, "gap_eV": {"r²SCAN+rVV10": 3.8, "HSE06-D3(BJ)": 4.88}, "dipole_e_Å": 0.27, "other_bonds_since_the_reactants": "O88–Zr121 and N112–Zr121 formed"}, {"state": "the path's start", "is": "a minimum", "energy_eV": -1.62, "lengths_Å": {"Zr121–N99": 2.49, "N99–H107": 1.02, "Zr121–Cl123": 2.44, "H107–Cl123": 2.88}, "other_bonds_since_the_reactants": "N112–Zr121 formed"}, {"state": "the saddle", "is": "a saddle", "energy_eV": -0.59, "lengths_Å": {"Zr121–N99": 2.22, "N99–H107": 1.44, "Zr121–Cl123": 4.0, "H107–Cl123": 1.47}, "angles_deg": {"H107–N99–Zr121": 101, "Cl123–Zr121–N99": 46}, "imaginary_wavenumber_per_cm": 363, "stiff_vibrations_per_cm": [3395], "bonded_neighbours_Å": {"N99": "H103 1.03, Si75 1.73, Zr121 2.22", "H107": "Cl123 1.47", "Zr121": "N99 2.22, N112 2.45, N111 2.51, Cl122 2.39, Cl125 2.43, Cl124 2.45", "Cl123": "H107 1.47"}, "bader_charges_e": {"N99": -1.74, "H107": 0.42, "Zr121": 2.45, "Cl123": -0.59}, "gap_eV": {"r²SCAN+rVV10": 3.97, "HSE06-D3(BJ)": 4.93}, "dipole_e_Å": -0.29, "other_bonds_since_the_reactants": "N111–Zr121 and N112–Zr121 formed"}, {"state": "the path's end", "is": "a minimum", "energy_eV": -0.63, "lengths_Å": {"Zr121–N99": 2.13, "N99–H107": 1.99, "Zr121–Cl123": 4.26, "H107–Cl123": 1.32}, "stiff_vibrations_per_cm": [2418, 3408], "bonded_neighbours_Å": {"N99": "H103 1.02, Si75 1.71, Zr121 2.13", "H107": "Cl123 1.32", "Zr121": "N99 2.13, N112 2.48, N111 2.52, Cl122 2.40, Cl125 2.44, Cl124 2.45", "Cl123": "H107 1.32"}, "bader_charges_e": {"N99": -1.78, "H107": 0.35, "Zr121": 2.45, "Cl123": -0.4}, "gap_eV": {"r²SCAN+rVV10": 4.27, "HSE06-D3(BJ)": 5.24}, "dipole_e_Å": -0.22, "other_bonds_since_the_reactants": "N111–Zr121 and N112–Zr121 formed"}, {"state": "the surface after the step", "is": "a minimum", "lengths_Å": {"Zr121–N99": 2.08}, "stiff_vibrations_per_cm": [3391], "bonded_neighbours_Å": {"N99": "H103 1.03, Si75 1.70, Zr121 2.08", "Zr121": "N99 2.08, N112 2.50, N111 2.54, Cl122 2.43, Cl124 2.43, Cl125 2.45"}, "bader_charges_e": {"N99": -1.77, "Zr121": 2.45}, "gap_eV": {"r²SCAN+rVV10": 4.38, "HSE06-D3(BJ)": 5.35}, "band_edges_from_the_vacuum_eV": {"r²SCAN+rVV10": {"highest_filled": -6.99, "lowest_empty": -2.62}, "HSE06-D3(BJ)": {"highest_filled": -7.62, "lowest_empty": -2.28}}, "dipole_e_Å": -0.13, "other_bonds_since_the_reactants": "N111–Zr121 and N112–Zr121 formed"}, {"state": "the leaving gas", "is": "a molecule of HCl", "lengths_Å": {"H107–Cl123": 1.28}, "stiff_vibrations_per_cm": [2975], "bonded_neighbours_Å": {"H107": "Cl123 1.28", "Cl123": "H107 1.28"}, "bader_charges_e": {"H107": 0.3, "Cl123": -0.3}, "homo_lumo_gap_eV": {"r²SCAN+rVV10": 7.8, "HSE06-D3(BJ)": 8.31}}]}, "structures": {"about": "Positions in Å of the reacting groups and the atoms that hold them, with the vacuum along +z. The slab is periodic in its plane, so two bonded atoms may be printed a cell apart. The minima and saddles are r²SCAN+rVV10's.", "the path's start": "Si75 8.69 4.32 12.37; N99 8.88 5.11 13.93; H103 8.64 6.12 13.87; H107 8.17 4.73 14.57; N111 8.46 8.29 14.25; N112 12.31 4.89 14.21; Zr121 10.53 5.09 15.80; Cl122 12.14 4.58 17.47; Cl123 9.98 2.72 15.56; Cl124 8.59 5.73 17.03; Cl125 11.30 7.41 15.56", "the saddle": "Si75 8.73 4.25 12.37; N99 9.01 4.85 13.97; H103 8.09 4.99 14.41; H107 9.34 3.65 14.69; N111 8.71 8.22 14.23; N112 12.08 5.20 14.29; Zr121 10.11 6.36 15.16; Cl122 11.07 5.40 17.12; Cl123 9.60 2.40 15.43; Cl124 8.08 6.49 16.53; Cl125 11.65 8.24 15.21", "the path's end": "Si75 8.74 4.26 12.39; N99 8.99 4.92 13.95; H103 8.10 4.93 14.45; H107 9.37 3.24 14.94; N111 8.71 8.22 14.25; N112 12.09 5.21 14.29; Zr121 10.05 6.31 15.17; Cl122 10.96 5.12 17.05; Cl123 9.46 2.10 15.60; Cl124 8.07 6.52 16.59; Cl125 11.65 8.15 15.31"}, "run_times": ["search for the step's paths with the learned potential PET-MAD and D3(BJ) (125 atoms): 4,470 s on 16 vCPUs (AMD EPYC).", "first guesses at the step's saddles with the learned potential PET-MAD and D3(BJ) (125 atoms): 608 s on 16 vCPUs (AMD EPYC).", "searches for saddles and their ends with a learned potential, and not DFT, 3 runs (125 atoms): 23 to 259 s each on one shared H100.", "relaxations with a learned potential, and not DFT, 2 runs (123 to 125 atoms): 36 to 50 s each on one shared H100.", "checks of the proposed structures with the learned potential PET-MAD and D3(BJ), 2 runs (125 atoms): 39 to 218 s each on 8 vCPUs (AMD EPYC, Intel Xeon).", "search for the lowest product with the learned potential PET-MAD and D3(BJ) (125 atoms): 544 s on 16 vCPUs (AMD EPYC).", "single points of a molecule or a capped cluster in HSE06-D3(BJ), ωB97M-V, r²SCAN+rVV10, in a triple-zeta basis, in PySCF, 3 runs (2 to 25 atoms): 8 to 197 s each on 8 vCPUs (AMD EPYC).", "single points of a molecule or a capped cluster in HSE06-D3(BJ), ωB97M-V, r²SCAN+rVV10, in a triple-zeta basis, in PySCF, 4 runs (28 to 30 atoms): 406 to 793 s each on 16 vCPUs (AMD EPYC)."]}